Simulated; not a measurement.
{"formula": "LaCuSnS3", "space_group": "P2_1/m", "property": "lattice thermal conductivity", "of": {"temperature_K": 300}, "method": {"name": "harmonic phonons by finite displacements in r²SCAN", "program": "Our DFT code for the forces and phonopy 4.13 for the interpolation, with our own scripts for the force constants and sums", "known_error": "In our tests of r²SCAN, 11 of 136 crystals with a measured structure had an imaginary mode, and in 7 crystals whose lowest mode was at 20i to 73i cm⁻¹, VASP's lay within 9 cm⁻¹ of it."}, "notes": ["Wavevectors q are in the reciprocal axes of the conventional cell.", "The values leave out spin–orbit coupling.", "The remaining notes are on the crystal's structure and ground state.", "r²SCAN puts Cu's and Ag's filled d levels too high, so such a compound's gap is typically 0.6 to 1.1 eV too narrow, and can close."], "caution": "The crystal's structure or ground state is in some doubt; see the notes after the results.", "structure": {"cell": {"a": 4.383, "b": 10.944, "c": 6.467, "beta": 106.59}, "sites": [["La", "2a", 0, 0, 0], ["Cu", "2e", 0.3463, 0.25, 0.9028], ["Sn", "2e", 0.5889, 0.25, 0.5073], ["S", "2e", 0.0921, 0.25, 0.1619], ["S", "4f", 0.3799, 0.0759, 0.723]], "relaxed_in": "r²SCAN", "starting_structure": "a calculated one from the Alexandria database"}, "values": {"conductivity_W_per_m_K": null}, "ground_state": {"method": "r²SCAN", "program": "our DFT code", "energy_above_hull_meV_per_atom": 77, "magnetic_order": "none"}, "notes_on_the_results": {"notes": ["No conductivity was calculated, since the Boltzmann equation needs every phonon to be real.", "There are imaginary modes at 1 of the 8 wavevectors that were calculated. The lowest calculated mode is 16i cm⁻¹ at q = (0, 0, 1/2). It has 46% of its kinetic energy on Sn, 38% on La and 15% on S. Sn moves furthest. So the crystal would probably distort at 0 K, unless zero-point motion prevents it. Heat can make such a structure stable, which harmonic phonons can't show.", "The remaining notes are on the crystal's structure and ground state.", "The crystal's relaxation moved far from the starting structure."]}, "run_times": {"this_property": ["Our DFT code, r²SCAN single point (12 atoms, 96 k-points): 24 s on 4 vCPUs (Intel Xeon).", "Our DFT code, r²SCAN single point, 96 runs: from 7 s (12 atoms, 96 k-points) to 56 s (24 atoms, 48 k-points) on 16 vCPUs, summing to 42 min.", "Our DFT code, r²SCAN DFPT permittivity and Born charges with their ground state (12 atoms, 48 k-points, further k-points of its own for the field's response): 70 s on 16 vCPUs (Intel Xeon).", "phonopy, phonon spectrum and thermal properties from given force constants (12 atoms): 3 s on 4 vCPUs (AMD EPYC).", "phonopy, phonon density of states from given force constants (12 atoms): 2 s on 4 vCPUs (AMD EPYC).", "Together these used 12 vCPU-hours."]}}